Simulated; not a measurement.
{"step": "Al(CH3CH(CH2)CH3)3* + RuCl4* → Al(CH3CH(CH2)CH3)3Cl* + RuCl3*", "abbreviations": {"CH3CH(CH2)CH3": "isobutyl, C4H9"}, "face": "RuAl(110)", "about": "Part of a network of reactions for the thermal atomic layer deposition of RuAl on itself. The slab was cut from the crystal at rev-vdW-DF2's lattice (a = 2.993 Å), and is 6.3 Å thick, with its lowest 50% of atoms held and Al and Ru outermost. In rev-vdW-DF2 its surface energy is 42% above that of the lowest face that was tried, (100), at chemical potentials midway between those of the film's equilibria with its two neighbouring solids. In rev-vdW-DF2's tests of this slab with Cl, CO and an adatom, a finer k-mesh than the energies' moved an energy of adsorption by up to 0.007 eV (0.4%), a wider cell (where the site was the same) by 0.01 eV (0.6%), and more held layers by 0.05 eV (2.7%), where the percentages are of those energies' mean size. The clean slab has no moment in rev-vdW-DF2, but r²SCAN+rVV10 has a magnetic state that is 1 meV an atom lower, which isn't used.", "method": "Plane-wave PAW DFT in our DFT code. rev-vdW-DF2 made the structures and vibrations, from starts that learned potentials proposed, and r²SCAN+rVV10, optB88-vdW and RPBE are single points on those structures. optB88-vdW is close kin to rev-vdW-DF2, so their agreement shows little, and RPBE has no dispersion, so it binds large fragments too weakly. A star marks what is adsorbed. Each fragment is alone in its cell on a clean face, where a film that grows is crowded and rough. Energies are electronic, with no zero-point energy unless they say so. The slab is Al56Ru56, with its lowest 56 atoms held, in a cell of 1.77 nm² by 27.5 Å, with a dipole correction. Its k-mesh is 2×2 shifted for structures and 3×3 shifted for energies, which are extrapolated from a Gaussian smearing of 0.2 eV. Each energy had a search for lower electronic states. rev-vdW-DF2's also tested for a magnet, and the other methods have spin only where it found one. Wavenumbers are with the slab held still, so by the reduced mass the stretch of a bond to one of its atoms is too low, by up to about half where that atom is much the lighter. Reactants and products are each at their lowest found, and apart, from runs that aren't among those timed here. For a metal complex that any cycle doses, a whole silane, H2, O2, O3 and N2O, that is only among the forms in which it lands from the gas. Atoms count as bonded within 1.22 times the sum of their covalent radii plus 0.1 Å, and hollows of different stacking aren't told apart.", "search": "The learned potential PET-MAD began 36 scans and 80 guesses with the bonds half made, and refined the lowest, which it also tried at 24 other places. Another learned potential climbed from 32 copies of the lowest tops. DFT tried 2 of the lowest paths, and a lower one may exist. Moves between sites and conformers are taken to be faster than the step. One calculator jumped between all these structures, which is the likely cause of any warning on its trajectory's energy.", "known_errors": ["Against 15 barriers of small molecules on Ru, Rh, Ir and NiAl, derived from measurements (three are those of functionals that match molecular beams, one of them RPBE), the mean absolute error was 0.41 eV (46% of the mean size) in rev-vdW-DF2, 0.50 (55%) in r²SCAN+rVV10, 0.35 (39%) in optB88-vdW and 0.16 (18%) in RPBE. On average rev-vdW-DF2 put the 7 from the gas 0.56 eV (77%) too low, the 5 splittings on the surface 0.29 eV (31%) too low and the 3 recombinations 0.28 eV (22%) too high. In rev-vdW-DF2, 29 differences between them of over 0.2 eV (0.87 on average) were 58% off, and 86% had the right sign. So rev-vdW-DF2 missed our pass mark (0.2 eV and 25%, with differences under 50% off and 85% right in sign). RPBE met it. Trends between faces are barely tested. No measured case had a halogen, a precursor or a large ligand, or was on Mo or a silicide.", "In all 26 whole reactions that were checked against tabulated enthalpies (of metal halides, carbonyls and RuO₄), all four methods put the way from the gaseous precursor to the film too far uphill, by a mean 1.6 to 1.9 eV a molecule (47% to 57% of the mean size). Their spread doesn't show this error, and how it's shared among the steps is unknown.", "A random 162 steps were searched again on PET-MAD alone, about three times as hard and from another seed. In rev-vdW-DF2 its top was over 0.1 eV lower (about 14% of a typical barrier) in 24, and that much higher in 11. Only 10 of the lower ones were converged saddles that lead to the products, and those were at most 0.5 eV lower.", "As a test of the program alone, VASP made r²SCAN+rVV10 single points on the same structures for 1099 steps of smaller fragments without spin. Its barriers differed from our DFT code's by a mean 0.004 eV (0.6% of their mean size), and by at most 0.03."], "outcome": "On the lowest proposed path DFT couldn't converge this step's saddle, so the barrier is only an estimate, which may be too high or too low. The top is no stationary point: DFT relaxed it with its reacting coordinates held where PET-MAD's path was highest, and with springs on any other bond within the adsorbate that was about to part. ", "reaction_energy_eV": {"rev-vdW-DF2": 1.21, "r²SCAN+rVV10": 1.38, "optB88-vdW": 1.09, "RPBE": 0.94, "range": "0.44 eV, 38% of their mean size (0.29 eV without RPBE)", "signs": "agree"}, "in_rev-vdW-DF2": {"apart": {"Al(CH3CH(CH2)CH3)3*": "Al to 1 Al and 2 Ru; C to 1 Ru; H to 1 Ru", "RuCl4*": "Ru to 1 Al; Cl to 1 Ru (×4)", "Al(CH3CH(CH2)CH3)3Cl*": "Cl to 1 Ru", "RuCl3*": "Ru to 2 Al and 2 Ru; Cl to 1 Ru; Cl to 2 Ru (×2)"}, "at_the_top": {"bonds_to_the_slab_Å": {"Al1–Ru(s)": [2.69], "Al1–Al(s)": [3.01, 3.1], "C15–Ru(s)": [2.29], "Ru41–Al(s)": [2.34], "Ru41–Ru(s)": [2.42, 2.82], "Cl42–Ru(s)": [2.4], "Cl43–Al(s)": [2.59], "Cl43–Ru(s)": [2.6], "Cl44–Ru(s)": [2.4], "Cl45–Ru(s)": [2.44]}, "own_bonds_Å": {"Al1–C2": 2.01, "C2–C5": 1.54, "C5–C7": 1.53, "C5–C11": 1.53, "Al1–C15": 2.38, "Al1–H16": 1.96, "C15–C18": 1.55, "C18–C20": 1.53, "C18–C24": 1.54, "Al1–C28": 2.05, "C28–C31": 1.53, "C31–H32": 1.16, "C31–C33": 1.53, "C31–C37": 1.53, "Ru41–Cl42": 2.3, "Ru41–Cl43": 2.42, "Al1–Cl44": 2.63, "Ru41–Cl45": 2.69}, "bader_charge_e": -1.87, "bader_charges_e": {"Al1": 2.09, "C2": -0.63, "C5": 0.08, "C7": 0.03, "C11": 0.03, "C15": -0.34, "C18": 0.05, "C20": -0.0, "C24": 0.02, "C28": -0.64, "C31": 0.07, "C33": 0.02, "C37": 0.02, "Ru41": 0.04, "Cl42": -0.45, "Cl43": -0.58, "Cl44": -0.62, "Cl45": -0.52}, "work_function_eV": {"clean": 4.91, "with_it": 4.83}, "d_band_centre_of_the_bonded_atoms_when_clean_eV": -0.83, "largest_move_of_a_slab_atom_Å": 0.32}}, "notes": ["Whatever has over nine atoms other than H is in a wider cell than the rest. Each energy is taken against its own cell's clean slab.", "Past the top further bonds part, to give Al(CH3CH(CH2)CH3)2Cl* + RuCl2* + CH3CH(CH2)CH3* + Cl*, so the path doesn't end at the equation's products, and any backward rate follows only from detailed balance."], "run_times": ["a search for a fragment's poses with the learned potential PET-MAD (152 atoms): 2,603 s on 16 vCPUs (Intel Xeon).", "a search for a step's saddles with the learned potential PET-MAD (157 atoms): 10,938 s on 16 vCPUs (Intel Xeon).", "rev-vdW-DF2 search for a saddle and its ends in our DFT code, with the learned potential PET-MAD choosing the steps (157 atoms): 6,925 s on 16 vCPUs (AMD EPYC).", "rev-vdW-DF2 relaxation of a slab in our DFT code (112 atoms): 59 s on 16 vCPUs (Intel Xeon).", "rev-vdW-DF2 single point on a slab in our DFT code, with a search for lower electronic states, 3 runs (112 to 157 atoms): 66 to 2,835 s each on 16 vCPUs (AMD EPYC, Intel Xeon).", "r²SCAN+rVV10 single point on a slab in our DFT code, with a search for lower electronic states, 2 runs (112 to 157 atoms): 235 to 303 s each on 16 vCPUs (AMD EPYC).", "optB88-vdW single point on a slab in our DFT code, with a search for lower electronic states, 2 runs (112 to 157 atoms): 145 to 190 s each on 16 vCPUs (Intel Xeon).", "RPBE single point on a slab in our DFT code, with a search for lower electronic states, 2 runs (112 to 157 atoms): 84 to 237 s each on 16 vCPUs (Intel Xeon).", "searches for saddles and their ends with a learned potential, and not DFT (157 atoms): 46 s on one shared H100.", "rev-vdW-DF2 force constants of an adsorbate by finite differences in our DFT code, 8 runs (157 atoms): 1,248 to 4,092 s each on 16 vCPUs (AMD EPYC, Intel Xeon)."]}